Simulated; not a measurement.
{"formula": "RbPdPS4", "space_group": "I4/mcm", "property": "effective masses", "method": {"name": "r²SCAN+rVV10 without spin–orbit coupling or phonons, as the bare bands' conductivity masses, averaged over each edge's carriers at 300 K", "program": "The DFT code and BoltzTraP2 26.3.1", "known_error": "In our tests against HSE06 with spin–orbit coupling, r²SCAN's mean masses were 8% off for the electrons of 12 semiconductors and 13% off for the holes of nine, which were mostly too light."}, "notes": ["A carrier's mass is the harmonic mean over directions.", "The distance to the next band is the least at one k-point, among the states within 0.1 eV of the edge.", "Coordinates of k are in the reciprocal axes of the conventional cell.", "The remaining notes are on the crystal's structure and ground state.", "The gap in r²SCAN+rVV10 is typically 20 to 30% too narrow, by our tests."], "structure": {"cell": {"a": 8.073, "c": 12.316}, "sites": [["Rb", "4a", 0, 0, 0.25], ["Pd", "4d", 0, 0.5, 0], ["P", "4b", 0, 0.5, 0.25], ["S", "16l", 0.1363, 0.6363, 0.1413]], "relaxed_in": "r²SCAN+rVV10", "starting_structure": "a calculated one, made by putting other elements into a structure from the Materials Project or the Crystallography Open Database and relaxing it with the learned potential PET-OMat"}, "values": {"electron_mass_mₑ": 0.73, "electron_masses_by_direction_mₑ": {"in the ab plane": 0.97, "along c": 0.49}, "electron_density_of_states_mass_mₑ": 1.5, "effective_density_of_conduction_states_at_300_K_per_cm3": 4.4e+19, "conduction_bottom_at": "zone-boundary point k = (0.5, 0.5, 0)", "distance_to_the_next_conduction_band_eV": 0.45, "hole_mass_mₑ": 2.5, "hole_masses_by_direction_mₑ": {"in the ab plane": 6.0, "along c": 1.1}, "hole_density_of_states_mass_mₑ": 2.9, "effective_density_of_valence_states_at_300_K_per_cm3": 1.2e+20, "valence_top_at": "zone-boundary point k = (0, 0, 1)", "distance_to_the_next_valence_band_eV": 0.23}, "ground_state": {"method": "r²SCAN+rVV10", "program": "dft", "energy_above_hull_meV_per_atom": 0, "magnetic_order": "none"}, "run_times": {"this_property": ["r²SCAN+rVV10 single point with band energies (14 atoms, 3×3×3 k-mesh, bands at 18 k-points): 24 s on 4 vCPUs (Intel Xeon).", "r²SCAN+rVV10 single point with band energies, 5 runs (14 atoms, 3×3×3 k-mesh): from 9 s (bands at 82 k-points) to 18 s (bands at 320 k-points) on 16 vCPUs (AMD EPYC), summing to 65 s.", "BoltzTraP2, band interpolation and Boltzmann transport (14 atoms, 6 bands, 439 irreducible k-points): 9 s on 4 vCPUs (AMD EPYC).", "Together these used 20 vCPU-minutes."]}}